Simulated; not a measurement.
{"formula": "RbScCr2O8", "space_group": "C2/m", "property": "Seebeck coefficient against doping and temperature", "of": {"carriers": "electrons"}, "method": {"name": "Boltzmann equation at a constant relaxation time, on HSE06's bands with spin–orbit coupling, as our own script fitted them to its levels and r²SCAN's", "program": "The DFT code and BoltzTraP2 26.3.1", "known_error": "In our only tests with gaps over 1 eV in r²SCAN, on three oxides and TiCoSb, whose gaps reach 2.2 eV, it fell short of all 14 measured coefficients, typically by a third. Our checks add no k-points between the lines that a note describes, so a value can occasionally be off by several times what they show, above all where many bands cross near an edge, as in a supercell."}, "notes": ["Each mass is that of one parabolic band with as many electrons and the same conductivity or Seebeck coefficient.", "The values without an axis are for grains of all orientations side by side. In so low a symmetry the axes are the conductivity's principal ones, which are found anew at each doping and temperature.", "While one sign of carrier conducts, the coefficient depends on how the relaxation time changes with energy, and not on its length. The second set of values has scattering in proportion to the density of states, which in doped crystals missed measurements by more, nearly always falling short, and sometimes had the wrong sign.", "Doping only moves the Fermi level in the static crystal's bands, which is crude at 10²¹ per cm³. Phonon drag and polarons are left out, and whether the crystal can be so doped or so heated isn't calculated.", "The remaining notes are on the crystal's structure and ground state.", "In a chromate or an alkali metal's vanadate, the gap in r²SCAN can be too wide, as four were by 15 to 23% in our tests."], "caution": "Some of these results are doubtful; see the notes after them.", "values": {"net_doping_per_cm3": [1e+18, 1e+19, 1e+20, 1e+21], "seebeck_coefficient_microvolt_per_K": {"300 K": [-572, -374, -188, -67], "600 K": [-677, -479, -286, -128], "900 K": [-744, -546, -350, -171]}, "seebeck_coefficient_with_scattering_by_density_of_states_microvolt_per_K": {"300 K": [-516, -319, -138, 12], "600 K": [-606, -409, -214, -39], "900 K": [-666, -467, -271, -86]}, "seebeck_coefficient_by_axis_microvolt_per_K": {"best conducting": {"300 K": [-575, -378, -190, -49], "600 K": [-665, -467, -272, -102], "900 K": [-725, -527, -330, -192]}, "second": {"300 K": [-576, -379, -193, -89], "600 K": [-699, -501, -309, -156], "900 K": [-768, -570, -374, -149]}, "third": {"300 K": [-524, -326, -134, -75], "600 K": [-628, -430, -240, -111], "900 K": [-711, -513, -319, -155]}}, "conductivity_over_relaxation_time_1e18_per_ohm_m_s": {"300 K": [0.018, 0.17, 1.7, 12], "600 K": [0.013, 0.13, 1.3, 9.7], "900 K": [0.0096, 0.096, 0.93, 7.7]}, "conductivity_over_relaxation_time_by_axis_1e18_per_ohm_m_s": {"best conducting": {"300 K": [0.029, 0.29, 2.8, 19], "600 K": [0.021, 0.21, 2.1, 14], "900 K": [0.014, 0.14, 1.4, 12]}, "second": {"300 K": [0.02, 0.2, 1.9, 15], "600 K": [0.016, 0.16, 1.6, 14], "900 K": [0.013, 0.13, 1.3, 11]}, "third": {"300 K": [0.0038, 0.037, 0.3, 1.0], "600 K": [0.0019, 0.019, 0.17, 0.95], "900 K": [0.0011, 0.011, 0.11, 0.77]}}, "fermi_level_above_the_conduction_band_bottom_eV": {"300 K": [-0.11, -0.05, 0.02, 0.16], "600 K": [-0.28, -0.16, -0.04, 0.12], "900 K": [-0.49, -0.31, -0.13, 0.07]}, "conductivity_mass_in_electron_masses": {"300 K": [1.6, 1.6, 1.7, 2.4], "600 K": [2.1, 2.1, 2.2, 2.9], "900 K": [2.9, 2.9, 3.0, 3.6]}, "seebeck_mass_in_electron_masses": {"300 K": [1.8, 1.8, 1.9, 2.3], "600 K": [2.1, 2.1, 2.1, 2.4], "900 K": [2.3, 2.3, 2.3, 2.5]}, "highest_power_factor_over_relaxation_time_1e10_W_per_m_K2_s": {"300 K": 6.2, "600 K": 16, "900 K": 23}, "doping_at_that_power_factor_per_cm3": {"300 K": 2e+20, "600 K": 8e+20, "900 K": 1e+21}, "seebeck_coefficient_at_that_power_factor_microvolt_per_K": {"300 K": -149, "600 K": -142, "900 K": -171}, "gap_of_these_bands_eV": 3.8}, "structure": {"cell": {"a": 9.052, "b": 5.607, "c": 8.099, "beta": 94.37}, "sites": [["Rb", "2a", 0, 0, 0], ["Sc", "2c", 0, 0, 0.5], ["Cr", "4i", 0.3697, 0, 0.7087], ["O", "4i", 0.225, 0, 0.5742], ["O", "4i", 0.3201, 0, 0.8938], ["O", "8j", 0.0299, 0.2576, 0.3187]], "relaxed_in": "r²SCAN", "starting_structure": "a calculated one from the Materials Cloud three-dimensional crystals database, as copied in the data set Massive Atomic Diversity"}, "ground_state": {"method": "r²SCAN", "program": "dft", "energy_above_hull_meV_per_atom": 0, "magnetic_order": "none"}, "notes_on_the_results": {"notes": ["The bands are r²SCAN's, corrected by a fit to HSE06's own levels at 49 k-points. Near the edges the fit misses a point that is left out of it by about 3 meV, on average.", "The bands have a gap of 3.80 eV, against a gap of 2.71 eV in r²SCAN with spin–orbit coupling.", "Within 0.3 eV of their bottom, the conduction bands have minima at Γ (one valley), at the zone-boundary point k = (0.5, 0.5, 0) (2 valleys, 0.17 eV higher) and at Γ (one valley, 0.24 eV higher). Here k is in the reciprocal axes of the conventional cell. Valleys with a barrier of under 15 meV between them count as one. Where two bands cross, the interpolation can make the crossing look like a valley.", "The sums count the calculated bands' states within 1.2 eV of the band edges, with BoltzTraP2's limit on the Fermi function's argument (fd._FD_XMAX) set to 60. For the second set, our script finds the mean squared velocity at each energy in bins of 0.005 meV, on up to eight randomly shifted k-meshes.", "BoltzTraP2 interpolated the bands from 353 k-points that symmetry leaves distinct, and misses further points near the edges by about 1 meV. The crystal's lattice planes lie up to 8.1 Å apart, so each k-point near a band edge was put on a line of 12 across the zone, at right angles to those planes. As a check, the sums were repeated with lines of half as many, and with a Fourier series that is smoother from one line to the next, each time with other random shifts. That changes the given tables of Seebeck coefficients and conductivities by 1% or less, with a coefficient's size taken as at least 86 μV/K and at most 500.", "The highest power factor is sought among the dopings of 10¹⁷ to 10²¹ per cm³ that give the coefficient the carriers' own sign, and leave the Fermi level within 0.5 eV of the gap. At 900 K it is still rising at one of those limits."]}, "run_times": {"this_property": ["r²SCAN+SOC single point with band energies, 4 runs (12 atoms, 48 k-points): from 9 s (bands at 15 k-points) to 17 s (bands at 69 k-points) on 16 vCPUs (AMD EPYC), summing to 46 s.", "Gaussian-process model of a hybrid's correction to the bands, 3 runs: 1 to 2 s each on 4 vCPUs (AMD EPYC), summing to 5 s.", "HSE06+SOC single point with band energies, 2 runs (12 atoms, 18 k-points, light settings): 69 s (bands at 18 k-points) and 73 s (bands at 23 k-points) on 16 vCPUs (AMD EPYC).", "r²SCAN+SOC single point with band energies, 2 runs (12 atoms, 48 k-points, bands at 122 k-points): 44 s to 2.6 min each on 16 vCPUs (Intel Xeon).", "BoltzTraP2, band interpolation and Boltzmann transport, 3 runs (12 atoms, 10 bands): from 16 s (181 irreducible k-points) to 23 s (353 irreducible k-points) on 4 vCPUs (AMD EPYC), summing to 57 s.", "BoltzTraP2, band interpolation and search for valleys (12 atoms, 10 bands, 115 irreducible k-points): 3 s on 4 vCPUs (AMD EPYC).", "Together these used 1.8 vCPU-hours."]}}